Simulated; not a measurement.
{"formula": "Tl4CePm3S8", "space_group": "R-3m", "property": "band gap", "method": {"name": "HSE06, without phonons or spin–orbit coupling", "program": "our DFT code", "known_error": "We have no test on such magnets, and in our tests on 44 magnetic insulators of 3d metals HSE06 missed the measured gap by 0.7 eV on average."}, "notes": ["Whether the gap is direct is left open, since the calculated cell is nearly 4 copies of a smaller one, whose bands it folds together.", "Spin–orbit coupling, which is left out, may narrow this gap.", "In our tests on 202 insulators with thallium, it took 0.15 eV off the gap in the median, and up to 1.0.", "Real 4f levels can lie within the gap, and absorb light below it.", "HSE06 with spin–orbit coupling isn't set up here for magnets.", "The remaining notes are on the crystal's structure and ground state.", "Pm is calculated as trivalent, with its 4f electrons held in the core, so their moment and levels are left out. Its PAW file is pslibrary's, regenerated with an added f projector that was set by agreement with VASP.", "r²SCAN leaves the 4f electron of trivalent Ce at the Fermi level, which can make an insulator a metal. A partly filled 4f shell has several states in r²SCAN, and a calculation can end in one that is up to 0.1 eV per atom above the lowest.", "r²SCAN+rVV10 can choose the wrong magnetic order, or give one to a crystal that really has none."], "caution": "The crystal's structure or ground state is in some doubt; see the notes after the results.", "structure": {"cell": {"a": 8.265, "c": 22.268}, "sites": [["Tl", "3a", 0, 0, 0], ["Tl", "9e", 0.5, 0, 0], ["Ce", "3b", 0, 0, 0.5], ["Pm", "9d", 0.5, 0, 0.5], ["S", "6c", 0, 0, 0.2352], ["S", "18h", 0.1653, 0.8347, 0.0979]], "relaxed_in": "r²SCAN+rVV10", "starting_structure": "a calculated one from the Alexandria database"}, "values": {"band_gap_eV": 2.24, "gap_type": null, "least_direct_gap_eV": null, "band_gap_with_spin_orbit_eV": null}, "ground_state": {"method": "r²SCAN+rVV10", "program": "our DFT code", "energy_above_hull_meV_per_atom": 0, "band_gap_eV": 0.87, "magnetic_order_without_the_4f_moments_of_Pm": "ferromagnetic", "kind_of_order_is_decided_in_this_method": false}, "notes_on_the_results": {"notes": ["The remaining notes are on the crystal's structure and ground state.", "The magnetic order is undecided, since the lowest states are too close to rank with confidence.", "The magnetic order is in doubt, since the runs that ranked the orders may have filled the orbitals differently."]}, "run_times": {"this_property": ["Our DFT code, HSE06 single point with band energies (16 atoms, 16 k-points, bands at 3 k-points, spin-polarised): 3.7 min on 16 vCPUs (Intel Xeon)."]}}